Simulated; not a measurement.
{"formula": "Ca4Nb2O9", "space_group": "P2_1/c", "property": "Raman spectrum", "method": {"name": "harmonic modes at Γ, from force constants, Born charges and Raman tensors by perturbation theory in r²SCAN, with Placzek's formula for a powder's areas at 532 nm and 300 K, off resonance", "program": "The DFT code, with our own scripts for the modes, their symmetries and their areas", "known_error": "In our tests on 40 insulators, half of 110 measured Raman lines were met within 1.4%, and nine in ten within 7%; the line of largest area was the one that is measured strongest in 8 of 10 crystals (whose spectra we took from memory), and no efficiency was set against a measured one."}, "notes": ["Strongest means of largest area. Widths aren't calculated, and a narrow line may stand taller.", "Only a few kinds of bond are examined in naming a mode's motion, so it may also stretch others.", "The remaining notes are on the crystal's structure and ground state.", "In a wide-gap oxide of Ti, V, Nb, Ta, Mo or W, the gap in r²SCAN is typically 0 to 15% below the measured edge of absorption, by our tests."], "caution": "Some of these results are doubtful; see the notes after them.", "structure": {"cell": {"a": 9.82, "b": 5.522, "c": 17.049, "beta": 123.98}, "sites": [["Ca", "2a", 0, 0, 0], ["Ca", "2d", 0.5, 0, 0.5], ["Ca", "4e", 0.0449, 0.0204, 0.3917], ["Ca", "4e", 0.2865, 0.5022, 0.7705], ["Ca", "4e", 0.3776, 0.0165, 0.0738], ["Nb", "4e", 0.1768, 0.5103, 0.3371], ["Nb", "4e", 0.3301, 0.5082, 0.1621], ["O", "4e", 0.0474, 0.7005, 0.7502], ["O", "4e", 0.1244, 0.616, 0.4246], ["O", "4e", 0.1714, 0.1699, 0.5515], ["O", "4e", 0.1995, 0.7019, 0.6291], ["O", "4e", 0.2232, 0.0926, 0.7342], ["O", "4e", 0.2636, 0.2096, 0.4026], ["O", "4e", 0.3798, 0.6778, 0.3989], ["O", "4e", 0.4435, 0.6183, 0.1066], ["O", "4e", 0.479, 0.2133, 0.2175]], "relaxed_in": "r²SCAN", "starting_structure": "a calculated one from the Materials Project"}, "values": {"lines_allowed_by_symmetry": 84, "strongest_line_cm-1": 95, "strongest_line_percent_of_area": 15, "strongest_line_efficiency_1e-9_per_cm_per_sr": 170, "total_efficiency_1e-9_per_cm_per_sr": 1100, "lines": [{"frequency_cm-1": 76, "symmetry": "Ag", "area_percent_of_strongest": 2, "kinetic_energy_and_motion": "Nb 40%, O 33%, Ca 27%"}, {"frequency_cm-1": 81, "symmetry": "Bg", "area_percent_of_strongest": 1, "kinetic_energy_and_motion": "Nb 40%, Ca 36%, O 24%"}, {"frequency_cm-1": 87, "symmetry": "Bg", "area_percent_of_strongest": 1, "kinetic_energy_and_motion": "Ca 44%, Nb 33%, O 23%"}, {"frequency_cm-1": 95, "symmetry": "Ag", "area_percent_of_strongest": 100, "kinetic_energy_and_motion": "Ca 47%, O 30%, Nb 23%"}, {"frequency_cm-1": 103, "symmetry": "Ag", "area_percent_of_strongest": "<1", "kinetic_energy_and_motion": "Nb 38%, O 34%, Ca 29%"}, {"frequency_cm-1": 106, "symmetry": "Bg", "area_percent_of_strongest": 4, "kinetic_energy_and_motion": "Ca 36%, O 34%, Nb 30%"}, {"frequency_cm-1": 113, "symmetry": "Bg", "area_percent_of_strongest": 16, "kinetic_energy_and_motion": "Ca 38%, O 36%, Nb 26%"}, {"frequency_cm-1": 129, "symmetry": "Ag", "area_percent_of_strongest": 3, "kinetic_energy_and_motion": "Nb 44%, Ca 36%, O 20%"}, {"frequency_cm-1": 132, "symmetry": "Ag", "area_percent_of_strongest": 3, "kinetic_energy_and_motion": "Ca 58%, Nb 27%, O 16%"}, {"frequency_cm-1": 137, "symmetry": "Bg", "area_percent_of_strongest": 1, "kinetic_energy_and_motion": "Nb 50%, O 34%, Ca 16%"}, {"frequency_cm-1": 145, "symmetry": "Bg", "area_percent_of_strongest": 5, "kinetic_energy_and_motion": "O 36%, Ca 35%, Nb 29%"}, {"frequency_cm-1": 147, "symmetry": "Ag", "area_percent_of_strongest": 27, "kinetic_energy_and_motion": "Nb 38%, Ca 33%, O 29%"}, {"frequency_cm-1": 147, "symmetry": "Bg", "area_percent_of_strongest": 4, "kinetic_energy_and_motion": "Ca 59%, O 25%, Nb 16%"}, {"frequency_cm-1": 154, "symmetry": "Ag", "area_percent_of_strongest": 22, "kinetic_energy_and_motion": "O 42%, Ca 35%, Nb 23%"}, {"frequency_cm-1": 163, "symmetry": "Ag", "area_percent_of_strongest": 3, "kinetic_energy_and_motion": "O 48%, Ca 46%"}, {"frequency_cm-1": 171, "symmetry": "Bg", "area_percent_of_strongest": 2, "kinetic_energy_and_motion": "Ca 59%, O 25%, Nb 16%"}, {"frequency_cm-1": 178, "symmetry": "Ag", "area_percent_of_strongest": 3, "kinetic_energy_and_motion": "O 62%, Ca 31%"}, {"frequency_cm-1": 178, "symmetry": "Bg", "area_percent_of_strongest": "<1", "kinetic_energy_and_motion": "Ca 45%, O 42%"}, {"frequency_cm-1": 183, "symmetry": "Ag", "area_percent_of_strongest": 2, "kinetic_energy_and_motion": "O 52%, Ca 45%"}, {"frequency_cm-1": 187, "symmetry": "Bg", "area_percent_of_strongest": "<1", "kinetic_energy_and_motion": "Ca 56%, O 28%, Nb 16%"}, {"frequency_cm-1": 196, "symmetry": "Ag", "area_percent_of_strongest": "<1", "kinetic_energy_and_motion": "Ca 44%, Nb 33%, O 23%"}, {"frequency_cm-1": 198, "symmetry": "Bg", "area_percent_of_strongest": "<1", "kinetic_energy_and_motion": "Ca 54%, O 32%"}, {"frequency_cm-1": 199, "symmetry": "Bg", "area_percent_of_strongest": 4, "kinetic_energy_and_motion": "O 46%, Ca 33%, Nb 21%"}, {"frequency_cm-1": 206, "symmetry": "Ag", "area_percent_of_strongest": 6, "kinetic_energy_and_motion": "Ca 49%, O 39%"}, {"frequency_cm-1": 209, "symmetry": "Bg", "area_percent_of_strongest": 5, "kinetic_energy_and_motion": "Ca 50%, O 40%"}, {"frequency_cm-1": 212, "symmetry": "Ag", "area_percent_of_strongest": "<1", "kinetic_energy_and_motion": "O 38%, Ca 37%, Nb 26%"}, {"frequency_cm-1": 224, "symmetry": "Ag", "area_percent_of_strongest": 6, "kinetic_energy_and_motion": "Ca 61%, O 33%"}, {"frequency_cm-1": 226, "symmetry": "Bg", "area_percent_of_strongest": 2, "kinetic_energy_and_motion": "O 46%, Ca 36%, Nb 18%"}, {"frequency_cm-1": 231, "symmetry": "Ag", "area_percent_of_strongest": 6, "kinetic_energy_and_motion": "O 44%, Ca 38%, Nb 18%"}, {"frequency_cm-1": 232, "symmetry": "Bg", "area_percent_of_strongest": "<1", "kinetic_energy_and_motion": "O 51%, Ca 34%, Nb 15%"}, {"frequency_cm-1": 236, "symmetry": "Bg", "area_percent_of_strongest": 9, "kinetic_energy_and_motion": "Ca 49%, O 35%, Nb 16%"}, {"frequency_cm-1": 245, "symmetry": "Ag", "area_percent_of_strongest": 9, "kinetic_energy_and_motion": "O 42%, Ca 40%, Nb 18%"}, {"frequency_cm-1": 256, "symmetry": "Bg", "area_percent_of_strongest": 9, "kinetic_energy_and_motion": "O 52%, Ca 35%"}, {"frequency_cm-1": 261, "symmetry": "Bg", "area_percent_of_strongest": "<1", "kinetic_energy_and_motion": "O 58%, Ca 37%"}, {"frequency_cm-1": 262, "symmetry": "Ag", "area_percent_of_strongest": 15, "kinetic_energy_and_motion": "Ca 53%, O 40%"}, {"frequency_cm-1": 268, "symmetry": "Ag", "area_percent_of_strongest": 5, "kinetic_energy_and_motion": "O 62%, Ca 25%"}, {"frequency_cm-1": 269, "symmetry": "Ag", "area_percent_of_strongest": 10, "kinetic_energy_and_motion": "O 52%, Ca 32%, Nb 16%"}, {"frequency_cm-1": 281, "symmetry": "Ag", "area_percent_of_strongest": 5, "kinetic_energy_and_motion": "O 64%, Ca 22%"}, {"frequency_cm-1": 283, "symmetry": "Bg", "area_percent_of_strongest": 2, "kinetic_energy_and_motion": "O 51%, Ca 31%, Nb 19%"}, {"frequency_cm-1": 291, "symmetry": "Bg", "area_percent_of_strongest": 1, "kinetic_energy_and_motion": "O 60%, Ca 26%"}, {"frequency_cm-1": 294, "symmetry": "Ag", "area_percent_of_strongest": 2, "kinetic_energy_and_motion": "O 48%, Ca 28%, Nb 24%"}, {"frequency_cm-1": 298, "symmetry": "Ag", "area_percent_of_strongest": 2, "kinetic_energy_and_motion": "O 78%"}, {"frequency_cm-1": 306, "symmetry": "Bg", "area_percent_of_strongest": 2, "kinetic_energy_and_motion": "O 71%, Nb 17%"}, {"frequency_cm-1": 315, "symmetry": "Ag", "area_percent_of_strongest": "<1", "kinetic_energy_and_motion": "O 73%, Nb 18%"}, {"frequency_cm-1": 327, "symmetry": "Ag", "area_percent_of_strongest": 5, "kinetic_energy_and_motion": "O 68%, Nb 23%"}, {"frequency_cm-1": 328, "symmetry": "Bg", "area_percent_of_strongest": 2, "kinetic_energy_and_motion": "O 68%, Nb 17%"}, {"frequency_cm-1": 332, "symmetry": "Ag", "area_percent_of_strongest": 1, "kinetic_energy_and_motion": "O 65%, Nb 22%"}, {"frequency_cm-1": 334, "symmetry": "Bg", "area_percent_of_strongest": "<1", "kinetic_energy_and_motion": "O 63%, Ca 20%, Nb 18%"}, {"frequency_cm-1": 347, "symmetry": "Ag", "area_percent_of_strongest": 3, "kinetic_energy_and_motion": "O 79%, Nb 16%"}, {"frequency_cm-1": 362, "symmetry": "Bg", "area_percent_of_strongest": "<1", "kinetic_energy_and_motion": "O 69%, Nb 23%"}, {"frequency_cm-1": 366, "symmetry": "Bg", "area_percent_of_strongest": "<1", "kinetic_energy_and_motion": "O 89%"}, {"frequency_cm-1": 371, "symmetry": "Ag", "area_percent_of_strongest": 6, "kinetic_energy_and_motion": "O 97%"}, {"frequency_cm-1": 386, "symmetry": "Ag", "area_percent_of_strongest": 15, "kinetic_energy_and_motion": "O 93%"}, {"frequency_cm-1": 390, "symmetry": "Bg", "area_percent_of_strongest": 2, "kinetic_energy_and_motion": "O 76%, Nb 20%"}, {"frequency_cm-1": 396, "symmetry": "Ag", "area_percent_of_strongest": 18, "kinetic_energy_and_motion": "O 91%"}, {"frequency_cm-1": 401, "symmetry": "Ag", "area_percent_of_strongest": 10, "kinetic_energy_and_motion": "O 83%"}, {"frequency_cm-1": 411, "symmetry": "Bg", "area_percent_of_strongest": 17, "kinetic_energy_and_motion": "O 90%"}, {"frequency_cm-1": 413, "symmetry": "Bg", "area_percent_of_strongest": "<1", "kinetic_energy_and_motion": "O 92%"}, {"frequency_cm-1": 434, "symmetry": "Bg", "area_percent_of_strongest": 6, "kinetic_energy_and_motion": "O 93%"}, {"frequency_cm-1": 445, "symmetry": "Bg", "area_percent_of_strongest": 6, "kinetic_energy_and_motion": "O 97%"}, {"frequency_cm-1": 446, "symmetry": "Ag", "area_percent_of_strongest": 17, "kinetic_energy_and_motion": "O 95%"}, {"frequency_cm-1": 448, "symmetry": "Ag", "area_percent_of_strongest": 11, "kinetic_energy_and_motion": "O 92%"}, {"frequency_cm-1": 454, "symmetry": "Bg", "area_percent_of_strongest": "<1", "kinetic_energy_and_motion": "O 88%"}, {"frequency_cm-1": 461, "symmetry": "Ag", "area_percent_of_strongest": 6, "kinetic_energy_and_motion": "O 94%"}, {"frequency_cm-1": 463, "symmetry": "Bg", "area_percent_of_strongest": 3, "kinetic_energy_and_motion": "O 97%"}, {"frequency_cm-1": 475, "symmetry": "Bg", "area_percent_of_strongest": 9, "kinetic_energy_and_motion": "O 99%"}, {"frequency_cm-1": 483, "symmetry": "Ag", "area_percent_of_strongest": 3, "kinetic_energy_and_motion": "O 96%; stretches Nb–O"}, {"frequency_cm-1": 486, "symmetry": "Bg", "area_percent_of_strongest": 4, "kinetic_energy_and_motion": "O 98%; stretches Nb–O"}, {"frequency_cm-1": 497, "symmetry": "Ag", "area_percent_of_strongest": 11, "kinetic_energy_and_motion": "O 98%; stretches Nb–O"}, {"frequency_cm-1": 507, "symmetry": "Bg", "area_percent_of_strongest": 2, "kinetic_energy_and_motion": "O 94%; stretches Nb–O"}, {"frequency_cm-1": 516, "symmetry": "Ag", "area_percent_of_strongest": 18, "kinetic_energy_and_motion": "O 97%; stretches Nb–O"}, {"frequency_cm-1": 595, "symmetry": "Ag", "area_percent_of_strongest": 9, "kinetic_energy_and_motion": "O 91%; stretches Nb–O"}, {"frequency_cm-1": 596, "symmetry": "Bg", "area_percent_of_strongest": 1, "kinetic_energy_and_motion": "O 93%; stretches Nb–O"}, {"frequency_cm-1": 601, "symmetry": "Bg", "area_percent_of_strongest": 3, "kinetic_energy_and_motion": "O 90%; stretches Nb–O"}, {"frequency_cm-1": 606, "symmetry": "Ag", "area_percent_of_strongest": 3, "kinetic_energy_and_motion": "O 92%; stretches Nb–O"}, {"frequency_cm-1": 622, "symmetry": "Bg", "area_percent_of_strongest": 6, "kinetic_energy_and_motion": "O 90%; stretches Nb–O"}, {"frequency_cm-1": 622, "symmetry": "Ag", "area_percent_of_strongest": "<1", "kinetic_energy_and_motion": "O 92%; stretches Nb–O"}, {"frequency_cm-1": 704, "symmetry": "Bg", "area_percent_of_strongest": "<1", "kinetic_energy_and_motion": "O 85%; stretches Nb–O"}, {"frequency_cm-1": 714, "symmetry": "Ag", "area_percent_of_strongest": 1, "kinetic_energy_and_motion": "O 91%; stretches Nb–O"}, {"frequency_cm-1": 735, "symmetry": "Bg", "area_percent_of_strongest": "<1", "kinetic_energy_and_motion": "O 86%; stretches Nb–O"}, {"frequency_cm-1": 778, "symmetry": "Ag", "area_percent_of_strongest": 69, "kinetic_energy_and_motion": "O 94%; stretches Nb–O"}, {"frequency_cm-1": 779, "symmetry": "Bg", "area_percent_of_strongest": "<1", "kinetic_energy_and_motion": "O 98%; stretches Nb–O"}, {"frequency_cm-1": 790, "symmetry": "Ag", "area_percent_of_strongest": 97, "kinetic_energy_and_motion": "O 93%; stretches Nb–O"}, {"frequency_cm-1": 796, "symmetry": "Bg", "area_percent_of_strongest": "<1", "kinetic_energy_and_motion": "O 97%; stretches Nb–O"}], "optical_modes_by_where_symmetry_allows_them": {"Raman": "42Ag + 42Bg", "infrared": "47Au + 46Bu"}, "mean_electronic_permittivity": 4.22}, "ground_state": {"method": "r²SCAN", "program": "dft", "energy_above_hull_meV_per_atom": 0, "magnetic_order": "none"}, "notes_on_the_results": {"notes": ["The line at 790 cm⁻¹ is 97% as strong as the strongest, so a small error could make them change places.", "In the vibration at 95 cm⁻¹, with the largest move of an atom taken as 0.1 Å, the first-order changes of length include −0.02 to +0.05 Å for Nb–O (1.90 to 2.18 Å long, and changing most at 2.17) and −0.13 to +0.11 Å for Ca–O (2.26 to 2.70 Å long, and changing most at 2.69).", "For the three strongest lines, the sites with at least 15% of the kinetic energy are: Ca5 (27%) and Ca3 (18%) in the Ag line at 95 cm⁻¹; O7 (40%), O6 (28%) and O2 (17%) in the Ag line at 790 cm⁻¹; O3 (36%), O4 (29%) and O8 (19%) in the Ag line at 778 cm⁻¹. An element's sites are numbered in the structure's order.", "A separate calculation of its harmonic spectrum, by frozen waves, found no imaginary mode at its own wavevectors."]}, "run_times": {"this_property": ["r²SCAN DFPT Γ-point phonons, permittivity and Born charges with their ground state (60 atoms, 16 k-points, further k-points of its own for the field's response): 6.7 min on 16 vCPUs (AMD EPYC).", "r²SCAN DFPT Raman tensors and χ⁽²⁾ with their ground state (60 atoms, 6 k-points, 16-point k-mesh for the density and further k-points of its own for the field's response): 17 min on 16 vCPUs (Intel Xeon).", "Together these used 6.4 vCPU-hours."]}}